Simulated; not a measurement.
{"formula": "Ag2CdSiSe3S", "space_group": "Cm", "property": "point defect", "of": {"defect": "Cd vacancy"}, "method": {"name": "HSE06 supercell at one k-point, with the atoms held where r²SCAN+rVV10 left them after a search in PBEsol, and corrected for its size", "program": "VASP 6.6.1, with our DFT code for the band gap and the permittivities, and pydefect 0.10.1 for the correction", "known_error": "This sort of defect wasn't checked systematically, but donors' levels deeper than 0.1 eV were 0.3 eV from measured ones on average, and anion vacancies' 0.5 eV."}, "notes": ["Charges from +2 to −2 were calculated, in a supercell of 48 atoms whose images lie 10.8 Å apart. There, at one mean-value k-point, away from Γ, VASP relaxed 30 defect structures with PBEsol, and then, with r²SCAN+rVV10, the best at each charge that the defect held. A relaxation stops, often at its first step in the second functional, once it is predicted to gain under 4 meV more in the first or 8 meV in the second, and that gain is counted. One that runs out of steps may have up to 50 meV left. The size correction (after Kumagai and Oba) uses a static permittivity of 8.9 to 10.6 by axis.", "Only the nearest neighbours are listed, so longer bonds may be left out.", "The remaining notes are on the crystal's structure and ground state.", "r²SCAN+rVV10 puts Cu's and Ag's filled d levels too high, so such a compound's gap is typically 0.6 to 1.1 eV too narrow, and can close."], "caution": "Some of these results are doubtful; see the notes after them.", "values": {"host_band_gap_eV": 1.52, "stable_charges": null, "transition_levels": [{"charges": "0/-2", "above_valence_band_eV": null, "below_conduction_band_eV": null}]}, "structure": {"cell": {"a": 8.05, "b": 8.149, "c": 7.134, "beta": 123.69}, "sites": [["Ag", "4b", 0, 0.2303, 0], ["Cd", "2a", 0.5122, 0, 0.4839], ["Si", "2a", 1.0114, 0, 0.4836], ["Se", "2a", 0.6703, 0, 0.2408], ["Se", "4b", 0.1157, 0.2221, 0.7178], ["S", "2a", 0.1257, 0, 0.2758]], "relaxed_in": "r²SCAN+rVV10", "starting_structure": "a calculated one from the Open Quantum Materials Database"}, "ground_state": {"method": "r²SCAN+rVV10", "program": "our DFT code", "energy_above_hull_meV_per_atom": 43, "magnetic_order": "none"}, "notes_on_the_results": {"notes": ["VASP then ran HSE06 on two of the defect's structures and on the perfect cell, with the atoms held. Those are the states that were stable in r²SCAN or might become so, and the hybrid hasn't tested any other charge. The valence-band top is the perfect cell's highest level, moved by r²SCAN's step from its k-point to the true top, and the gap of 1.5 eV is HSE06's by our DFT code.", "As the Fermi level rises through the gap, the defect's charge seems to go from 0 to −2. (0/−2) isn't settled: at a charge of −1, no state was found that holds its hole, but with a calculated band mass of 0.76 free-electron masses that would be bound too tightly for a hydrogen-like model. Whatever that state's energy, the charges 0 and −2 cross 0.37 eV above the valence-band top and 1.14 eV below the conduction-band bottom. The charge of 0 may not be stable at all, since the state at a charge of −1 may lie lower. No positive state was found to be stable in the gap.", "Counting from the valence-band top, the study from r²SCAN+rVV10's energies, in the same gap, has (0/−2) unsettled at 0.31 eV.", "At a charge of −2, its nearest S (at first 2.60 Å away) moves about 0.1 Å inwards, and its 3 nearest Se (at first 2.66 Å away) move about 0.3 Å inwards. At a charge of 0, one Se atom nearby moves 1.0 Å towards the site, and then has 1 Se at 2.40 Å, 1 Si at 2.41 Å and 1 Ag at 2.67 Å, while one other Se atom moves 0.9 Å towards the site.", "At a charge of +2 at least one starting structure didn't settle, or rearranged the whole cell, and is left out. At a charge of 0 or above, the vacancy's holes can bond the anions around it in many ways. So further starting structures brought those anions together, or moved one towards the empty site. The most promising new structures, if any, were also relaxed in r²SCAN+rVV10, and count where it finds them clearly lower. A still lower one isn't ruled out."]}, "run_times": {"this_property": ["Our DFT code, r²SCAN single point, 2 runs (8 atoms): 14 s (60 k-points) and 16 s (200 k-points) on 4 vCPUs.", "Our DFT code, r²SCAN single point with band energies, 3 runs (8 atoms): from 15 s (128 k-points, bands at 10 k-points) to 46 s (128 k-points, bands at 173 k-points) on 4 vCPUs, summing to 81 s.", "Our DFT code, HSE06 single point with band energies (8 atoms, 75 k-points, bands at 2 k-points): 1.7 min on 16 vCPUs (AMD EPYC).", "Our DFT code, r²SCAN DFPT Γ-point phonons, permittivity and Born charges with their ground state (8 atoms, 128 k-points, 432-point k-mesh for the density and further k-points of its own for the field's response): 2.0 min on 16 vCPUs (AMD EPYC).", "pydefect, finite-size charge corrections, 23 runs: 2 to 4 s each on 4 vCPUs (AMD EPYC), summing to 61 s.", "Its runs, timed or not, include those on the perfect crystal, and the semilocal search for the defect's structures."]}}